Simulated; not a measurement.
{"formula": "AgBS2", "space_group": "C2/c", "property": "effective masses", "method": {"name": "r²SCAN+rVV10 without spin–orbit coupling or phonons, as the bare bands' conductivity masses, averaged over each edge's carriers at 300 K", "program": "The DFT code and BoltzTraP2 26.3.1", "known_error": "In our tests against HSE06 with spin–orbit coupling, r²SCAN's mean masses were 8% off for the electrons of 12 semiconductors and 13% off for the holes of nine, which were mostly too light."}, "notes": ["A carrier's mass is the harmonic mean over directions.", "The distance to the next band is the least at one k-point, among the states within 0.1 eV of the edge.", "Coordinates of k are in the reciprocal axes of the conventional cell.", "The remaining notes are on the crystal's structure and ground state.", "r²SCAN+rVV10 puts Cu's and Ag's filled d levels too high, so such a compound's gap is typically 0.6 to 1.1 eV too narrow, and can close."], "caution": "The crystal's structure or ground state is in some doubt; see the notes after the results.", "values": {"electron_mass_mₑ": 0.69, "electron_masses_by_direction_mₑ": {"at 23° from a": 0.59, "at 23° from the normal to the ab plane": 0.75, "along b": 0.76}, "electron_density_of_states_mass_mₑ": 1.1, "effective_density_of_conduction_states_at_300_K_per_cm3": 2.7e+19, "conduction_bottom_at": "near k = (0.6, 0, −0.67)", "distance_to_the_next_conduction_band_eV": 0.73, "hole_mass_mₑ": 0.7, "hole_masses_by_direction_mₑ": {"at 12° from a": 0.5, "at 12° from the normal to the ab plane": 0.6, "along b": 1.6}, "hole_density_of_states_mass_mₑ": 1.3, "effective_density_of_valence_states_at_300_K_per_cm3": 3.6e+19, "valence_top_at": "near k = (0.42, 0, 0.15)", "distance_to_the_next_valence_band_eV": 0.82}, "structure": {"cell": {"a": 7.74, "b": 8.542, "c": 5.174, "beta": 120.53}, "sites": [["Ag", "4e", 0, 0.086, 0.25], ["B", "4e", 0, 0.4944, 0.25], ["S", "8f", 0.1495, 0.3806, 0.6196]], "relaxed_in": "r²SCAN+rVV10", "starting_structure": "a calculated one from the Alexandria database"}, "ground_state": {"method": "r²SCAN+rVV10", "program": "dft", "energy_above_hull_meV_per_atom": 58, "magnetic_order": "none"}, "notes_on_the_results": {"notes": ["The remaining notes are on the crystal's structure and ground state.", "The crystal's relaxation moved far from the starting structure.", "The crystal's strongest bonds, judged by their lengths, formed layers before its relaxation, and now form a three-dimensional network.", "The crystal lies 58 meV per atom above another structure of this formula, one from our own calculations in space group Ima2."]}, "run_times": {"this_property": ["r²SCAN+rVV10 single point with band energies, 5 runs (8 atoms, 75 k-points): from 7 s (bands at 109 k-points) to 9 s (bands at 278 k-points) on 16 vCPUs, summing to 38 s.", "r²SCAN+rVV10 single point with band energies (8 atoms, 75 k-points, bands at 2 k-points): 6 s on 4 vCPUs (AMD EPYC).", "BoltzTraP2, band interpolation and Boltzmann transport (8 atoms, 3 bands, 597 irreducible k-points): 7 s on 4 vCPUs (Intel Xeon).", "Together these used 11 vCPU-minutes."]}}